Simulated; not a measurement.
{"formula": "C13H19NO3", "space_group": "P2_1", "property": "band gap under pressure", "method": {"name": "r²SCAN+rVV10, from cells of slightly less and more volume with the shape and atoms relaxed, at 0 K", "program": "dft", "known_error": "In our tests of r²SCAN on nine mostly stiff crystals without moments, the gap's dE/d ln V was on average 1.0 eV from the measured one and its dE/dP 7 meV per GPa, though a soft crystal's error per GPa can be many times that."}, "notes": ["Its molecules, chains or layers are only weakly bound to one another, so the modulus, and any slope per GPa, is rough.", "The remaining notes are on the crystal's structure and ground state.", "In a crystal of molecules, the gap in r²SCAN+rVV10 was typically 35 to 45% narrower than by G₀W₀ in our tests."], "values": {"gap_slope_with_pressure_meV_per_GPa": -129, "gap_slope_with_log_volume_eV": 1.76, "least_direct_gap_slope_with_log_volume_eV": 1.4, "hydrostatic_bulk_modulus_GPa": 13.6}, "structure": {"cell": {"a": 6.703, "b": 6.843, "c": 12.481, "beta": 91.95}, "sites": [["C", "2a", 0.0076, 0, 0.164], ["C", "2a", 0.0219, 0.1637, 0.3915], ["C", "2a", 0.0551, 0.215, 0.1907], ["C", "2a", 0.0949, 0.1815, 0.496], ["C", "2a", 0.1214, 0.2473, 0.3059], ["C", "2a", 0.1592, 0.5125, 0.9221], ["C", "2a", 0.1942, 0.9808, 0.7801], ["C", "2a", 0.2722, 0.284, 0.5179], ["C", "2a", 0.2827, 0.6771, 0.8759], ["C", "2a", 0.2916, 0.3574, 0.3301], ["C", "2a", 0.3692, 0.3762, 0.4347], ["C", "2a", 0.4544, 0.7515, 0.9463], ["C", "2a", 0.469, 0.8685, 0.3554], ["H", "2a", -0.0071, 0.4677, 0.0509], ["H", "2a", 0.0189, 0.1127, 0.5615], ["H", "2a", 0.0562, 0.4285, 0.766], ["H", "2a", 0.0705, 0.08, 0.7613], ["H", "2a", 0.1132, 0.5795, 0.6237], ["H", "2a", 0.1423, 0.7785, 0.0991], ["H", "2a", 0.1781, 0.2596, 0.1409], ["H", "2a", 0.2522, 0.9284, 0.7039], ["H", "2a", 0.2435, 0.3756, 0.9291], ["H", "2a", 0.3113, 0.0649, 0.822], ["H", "2a", 0.3453, 0.6204, 0.8012], ["H", "2a", 0.3696, 0.427, 0.2655], ["H", "2a", 0.3548, 0.7964, 0.402], ["H", "2a", 0.4059, 0.7963, 0.0249], ["H", "2a", 0.4363, 0.8461, 0.2704], ["H", "2a", 0.4331, 0.1369, 0.0447], ["H", "2a", 0.4693, 1.0247, 0.3731], ["H", "2a", 0.5055, 0.4579, 0.4496], ["H", "2a", 0.4737, 0.3772, 0.0899], ["O", "2a", 0.0862, 0.5682, 0.023], ["O", "2a", 0.181, 0.9023, 0.1336], ["O", "2a", 0.339, 0.2847, 0.6219], ["N", "2a", 0.1276, 0.8246, 0.849]], "relaxed_in": "r²SCAN+rVV10", "starting_structure": "a measured one from the Crystallography Open Database"}, "ground_state": {"method": "r²SCAN+rVV10", "program": "dft", "energy_above_hull_meV_per_atom": 171, "band_gap_eV": 3.54, "magnetic_order": "none"}, "notes_on_the_results": {"notes": ["With 2% less and more volume (steps of 0.02 in ln V), and the shape and atoms relaxed, the pressure changes by +0.30 and −0.25 GPa, which is a bulk modulus of 13.6 GPa. Each 1% of volume changes a by 0.43%, b by 0.33% and c by 0.25%, and the angles too.", "The r²SCAN+rVV10 gap changes by −36 meV when squeezed and by +35 meV when stretched, so dE/d ln V is 1.76 eV and dE/dP is −128.9 meV per GPa.", "The least direct gap changes by −28 meV when squeezed and by +28 meV when stretched, so its dE/d ln V is 1.40 eV and its dE/dP is −103.0 meV per GPa.", "The remaining notes are on the crystal's structure and ground state.", "Its volume ends 5% smaller than in the measured structure from which it began. The calculation leaves out thermal and zero-point expansion."]}, "run_times": {"this_property": ["r²SCAN+rVV10 relaxation in a fixed cell, 9 runs (72 atoms, 64 k-points): from 31 s (5 steps) to 3.6 min (10 steps) on 16 vCPUs, summing to 13 min.", "r²SCAN+rVV10 single point with band energies, 3 runs (72 atoms, 18 k-points, bands at 38 k-points): 13 to 64 s each on 16 vCPUs, summing to 2.0 min.", "Together these used 4.0 vCPU-hours."]}}